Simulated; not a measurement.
{"formula": "TlPdInCl6", "space_group": "P312", "property": "magnetic ground state among collinear orders", "method": {"name": "r²SCAN+rVV10", "program": "dft", "known_error": "On insulators without a U in our tests, it told rightly whether a magnet has a net moment or is an antiferromagnet in 124 of 135, missed measured ordered moments by 0.4 μB on average, and gave an order to 9 of 22 that really have none. Its competing phases and elements may have used any of our builds. Put on one zero, their energies agreed within 0.13 meV per atom in nine of ten, but about one magnetic run in fifty ended in another state."}, "notes": ["The moments are spins alone, and a site's is that within a sphere whose radius is about 0.4 of its atom's shortest bond.", "The values with spin–orbit coupling rest on a further run, with no atom moved and the spins started along c. All the others leave it out.", "Without a U, the gap in r²SCAN+rVV10 of a compound with moments on an open d shell can be several times too narrow."], "caution": "Some of these results are doubtful; see the notes after them.", "values": {"magnetic_order": "antiferromagnetic", "kind_of_order_is_decided_in_this_method": true, "net_moment_μB_per_formula_unit": 0.0, "site_moments_μB": {"Pd": [1.24, -1.24], "Cl": [0.1, -0.1]}, "with_spin_orbit": {"sizes_of_spin_moments_μB": {"Pd": 1.23}}, "without_it_on_the_same_k_points": {"sizes_of_spin_moments_μB": {"Pd": 1.24}}, "list_of_orders": [{"order": "the ground state's order (spins opposed in 2/3 of the Pd–Pd pairs at 6.51 Å and all at 6.96 Å)", "energy_meV_per_magnetic_atom": -4.6}, {"order": "spins opposed in none of the Pd–Pd pairs at 6.51 Å and all at 6.96 Å", "energy_meV_per_magnetic_atom": -3.7}, {"order": "spins opposed in 2/3 of the Pd–Pd pairs at 6.51 Å and none at 6.96 Å", "energy_meV_per_magnetic_atom": -3.1}, {"order": "parallel spins", "energy_meV_per_magnetic_atom": 0}]}, "structure": {"cell": {"a": 6.508, "c": 6.962}, "sites": [["Tl", "1a", 0, 0, 0], ["Pd", "1d", "1/3", "2/3", 0.5], ["In", "1f", "2/3", "1/3", 0.5], ["Cl", "6l", 0.0014, 0.3665, 0.707]], "relaxed_in": "r²SCAN+rVV10", "starting_structure": "a calculated one from the Alexandria database"}, "ground_state": {"method": "r²SCAN+rVV10", "program": "dft", "energy_above_hull_meV_per_atom": 49}, "notes_on_the_results": {"notes": ["By their coarse meshes of k-points, the list's energies can be several meV off.", "Spins are opposed in 2/3 of the Pd–Pd pairs at 6.51 Å and in all at 6.96 Å. The spins form alternating (101) layers, 4.4 Å apart. With its spins parallel, the net moment is 2.00 μB per formula unit, which counts the spin outside the spheres too.", "This is the lowest state found from five collinear starts. The list's distances and energies, per Pd, are from rougher runs with fewer k-points, on the structure relaxed from parallel spins. With the full k-points, and relaxed only where that promised a gain, this state lies 4.6 meV per Pd below parallel spins. Relaxing this order promised next to no gain, so its structure is the one to which the parallel start relaxed. The list leaves out the state without moments, which lies at +687."]}}